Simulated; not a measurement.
{"formula": "Tl3Zn2MnF9", "space_group": "P-3m1", "property": "refractive index and optical absorption", "method": {"name": "r²SCAN+U by independent particles, moved to HSE06's gap, without excitons, local fields, phonons or spin–orbit coupling", "program": "dft", "known_error": "We have no test on magnets, and in our tests on 54 other crystals with direct gaps over 1.2 eV, it missed the refractive index measured below the gap by 3% on average."}, "notes": ["In a magnet one shift for all transitions is crude, and those within an ion's own shell, which colour many such crystals, are missing. If p, d or f levels of Tl form a band edge, spin–orbit coupling mixes them, which can brighten a weak or forbidden transition, though not one that parity forbids, and can shrink the spread between polarisations.", "Spin–orbit coupling, which is left out, narrows the band gap by an estimated 0.18 eV, and may move the onsets by as much.", "The onsets share the error of HSE06's gap. In our tests on 44 magnetic insulators of 3d metals, HSE06 missed the measured gap, mostly an edge of absorption, by 0.7 eV on average, and was usually too wide.", "The remaining notes are on the crystal's structure and ground state.", "In our tests on five chlorides and bromides, the gap in r²SCAN with a U was up to 1.5 eV too narrow. We have tested no fluoride, whose gap may be several eV too narrow.", "With spin–orbit coupling a gap in r²SCAN+U is usually too narrow, so it needn't be nearer the real one than the gap without.", "r²SCAN+U can choose the wrong magnetic order, or give one to a crystal that really has none."], "caution": "The crystal's structure or ground state is in some doubt; see the notes after the results.", "structure": {"cell": {"a": 5.883, "c": 7.211}, "sites": [["Tl", "1a", 0, 0, 0], ["Tl", "2d", "1/3", "2/3", 0.3306], ["Zn", "2d", "1/3", "2/3", 0.837], ["Mn", "1b", 0, 0, 0.5], ["F", "3e", 0.5, 0, 0], ["F", "6i", 0.1701, 0.8299, 0.6722]], "relaxed_in": "r²SCAN+U (U = 1.7 eV on Mn)", "starting_structure": "a calculated one from the Alexandria database"}, "values": {"refractive_index_at_long_wavelengths": 1.8, "electronic_permittivity": 3.22, "refractive_index_at_589_nm": 1.83, "birefringence_at_long_wavelengths": 0.0, "birefringence_at_589_nm": 0.0, "abbe_number": 37, "onset_of_direct_absorption_at_1_per_μm_eV": 5.22, "onset_above_band_gap_eV": 0.6, "onset_of_direct_absorption_at_10_per_μm_eV": 5.64, "direct_absorption_at_589_nm_per_μm": 0, "efficiency_of_an_ideal_solar_cell_0.5_μm_thick_by_direct_absorption_percent": 0.0}, "ground_state": {"method": "r²SCAN+U", "program": "dft", "energy_above_hull_meV_per_atom": 0, "magnetic_order": "antiferromagnetic"}, "notes_on_the_results": {"notes": ["Every transition is moved up by 0.99 eV, which makes the least direct gap 4.71 eV, as in HSE06. The band gap in HSE06 is 4.61 eV, and without phonons nothing is absorbed between the two.", "The transition across r²SCAN+U's least direct gap is forbidden or nearly so: its Kane energy 2|p|²/m is under 0.01 eV. The first transition at that point whose mean Kane energy is 1 eV or more lies 0.88 eV higher.", "Direct absorption that is under 1 per μm, but can still matter in a thick piece, begins at the least direct gap of 4.71 eV.", "Some polarisation reaches 1 per μm at 5.18 eV, and at 5.26 eV all of them do, a spread of 0.08 eV. By axis, it is first reached at 5.21 eV across c and 5.22 eV along c.", "Up to 12 eV, the mean ε₂, smoothed by 0.1 eV, has peaks of 3.7 at 7.0 eV and 5.7 at 9.4 eV.", "The remaining notes are on the crystal's structure and ground state.", "The ground state's band edges weren't searched for again with spin–orbit coupling, so its gap with that may be too wide."]}, "run_times": {"this_property": ["HSE06 single point with band energies (30 atoms, 16 k-points, bands at 4 k-points, spin-polarised): 1.9 min on 16 vCPUs (Intel Xeon).", "r²SCAN+U single point with independent-particle optics (30 atoms, 144 k-points, 243 bands, k·p interpolation between the k-points, spin-polarised): 5.4 min on 16 vCPUs (Intel Xeon).", "r²SCAN+U single point with independent-particle optics (30 atoms, 144 k-points, 1 k-point for the optics, 63 empty bands, spin-polarised): 76 s on 16 vCPUs (Intel Xeon).", "Together these used 2.3 vCPU-hours."]}}